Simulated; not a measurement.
{"formula": "CoInF5", "space_group": "C2/c", "property": "magnetic ordering temperature, exchange couplings and magnons", "method": {"name": "r²SCAN+U (U = 2.3 eV on Co) fit to collinear orders' energies, with a classical Monte Carlo", "program": "The DFT code and UppASD 6.0.2", "known_error": "On oxides and fluorides with a U it was mostly too low, and came within a quarter of the measured ordering temperature for 7 of 9 in our first test but only 1 of 11 in a second, where it gave 0.1 to 2 times the measured one, and it was far too high for a ferromagnetic iodide."}, "notes": ["These values belong to the calculated collinear order, which may well not be the real one, and another order would have others.", "The couplings are from the energies of collinear orders, with the relaxed crystal held. 16 runs were made, in cells of up to 28 atoms. The k-meshes have 24 to 48 points.", "The Curie–Weiss temperature is much rougher than an ordering temperature, and can have the wrong sign where couplings compete.", "A coupling's neighbours are the number of such pairs that an atom of its first site has, on average.", "With the same couplings, quantum spins S would have mean-field and Curie–Weiss temperatures (S + 1)/S times as large as these classical ones.", "With a U the couplings and magnons may still be too strong. Classical spins order too low, which can hide that in the temperature.", "The remaining notes are on the crystal's structure and ground state.", "In our tests on five chlorides and bromides, the gap in r²SCAN with a U was up to 1.5 eV too narrow. We have tested no fluoride, whose gap may be several eV too narrow.", "r²SCAN+U can choose the wrong magnetic order, or give one to a crystal that really has none."], "caution": "Some of these results are doubtful; see the notes after them.", "values": {"neel_temperature_K": 3.7, "mean_field_temperature_K": 24, "curie_weiss_temperature_K": -27, "model_keeps_the_order": null, "magnon_bandwidth_meV": null, "mean_spins_with_what_they_induce_μB": {"Co": 3.0}, "chief_couplings": [{"pair": "Co–Co", "distance_Å": 3.65, "neighbours": 2, "spins": "opposed", "J_meV": -3.0}, {"pair": "Co–Co", "distance_Å": 5.45, "neighbours": 2, "spins": "half opposed", "J_meV": -0.34}, {"pair": "Co–Co", "distance_Å": 5.45, "neighbours": 2, "spins": "half opposed", "J_meV": 0.07}, {"pair": "Co–Co", "distance_Å": 5.5, "neighbours": 4, "spins": "half opposed", "J_meV": -0.08}, {"pair": "Co–Co", "distance_Å": 6.54, "neighbours": 2, "spins": "opposed", "J_meV": -0.06}]}, "structure": {"cell": {"a": 8.71, "b": 6.543, "c": 7.299, "beta": 113.6}, "sites": [["Co", "4a", 0, 0, 0], ["In", "4e", 0, 0.4513, 0.25], ["F", "4e", 0, 0.1237, 0.25], ["F", "8f", 0.015, 0.3152, 0.9618], ["F", "8f", 0.2469, 0.0408, 0.6348]], "relaxed_in": "r²SCAN+U (U = 2.3 eV on Co)", "starting_structure": "a calculated one from the Alexandria database"}, "ground_state": {"method": "r²SCAN+U", "program": "dft", "energy_above_hull_meV_per_atom": 32, "magnetic_order": "antiferromagnetic"}, "notes_on_the_results": {"notes": ["They are fitted to E = −Σ J e·e over pairs of unit vectors, so a positive J favours parallel spins. There are 7 couplings, out to 7.5 Å, which take in those of longer bonds. Of the couplings, 2 are too small to tell from none, and taken as none. The fit misses the energies by 0.02 meV per spin, where those energies span 6.6 meV per spin.", "All of one atom's couplings add up to: Co +6.12 meV. In such a sum each counts as positive where it favours this order. In the model, parallel spins lie 6.6 meV per spin above this order, with the structure held.", "Cooled in UppASD, the model ends in a spiral or canted state, 0.03 meV per spin below this order. That gain is 0.9% of the cooled state's energy. In that state the Co–Co pairs at 5.45 Å that are opposed in this order have a mean cosine of +0.01, and the Co–Co pairs at 5.45 Å that are parallel in this order have a mean cosine of −0.01. The gain is under twice what the fit misses its own energies by, so it doesn't show which state is really lower.", "In a classical Monte Carlo (UppASD) the cooled state orders at 3.7 K, against 24 K in mean field. That state isn't the collinear order that was calculated, but is nearly level with it and has no net moment either, so its temperatures are taken for the crystal's."]}, "run_times": {"this_property": ["r²SCAN+U single point, 14 runs (28 atoms, spin-polarised): from 9 s (24 k-points) to 20 s (30 k-points) on 16 vCPUs (AMD EPYC), summing to 3.4 min.", "r²SCAN+U single point, 2 runs (14 atoms, 48 k-points, spin-polarised): 20 to 25 s each on 4 vCPUs (AMD EPYC).", "UppASD, classical Heisenberg Monte Carlo temperature scan with the model's ground state (4 spins and 24 couplings per cell, supercells of some thousands of spins): 53 s on 16 vCPUs (AMD EPYC).", "Together these used 71 vCPU-minutes."]}}